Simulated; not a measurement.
{"formula": "Sr2Mg17", "space_group": "P6_3/mmc", "property": "lattice thermal conductivity", "of": {"temperature_K": 300}, "method": {"name": "the phonons' Boltzmann equation with three-phonon, four-phonon and isotope scattering but none by electrons, and wave-like tunnelling between branches, on forces from r²SCAN", "program": "The DFT code, phono3py 4.13 and FourPhonon 1.3, with our own scripts for the force constants", "known_error": "In our test on six metals, against the lattice's part in published calculations that have the electrons' scattering, three came within 15% and three were about 2 to 4 times too high, and four carbides and nitrides that we checked for their high values were 4 to 9 times too high."}, "notes": ["The conductivity is a mean over directions, for the perfect lattice as it is at 0 K, whether or not that survives to this temperature.", "The force constants were fitted to the forces in 38 randomly displaced supercells, without the long-range forces of Born charges, which need a gap.", "In r²SCAN the crystal has no gap, or one of under 0.1 eV. Heat that electrons carry, which is most of a good metal's, is left out, and so is their scattering of phonons. In our test, InAs, InSb and black phosphorus, whose calculated gaps are under 0.1 eV, came within 13% of their measured conductivities. Cu, TiC and θ-TaN came within 15% of the lattice's part in published calculations that have that scattering, but W was 4 times as high. Al was about 2 to 3.5 times as high as published even without it.", "The strongest bonds set the cubic forces' share, which says little of a loosely held atom.", "The carriers' medians are weighted by the heat that each mode carries, and that of the free path needn't be the product of the other two. These medians follow whichever modes still carry the heat, so more scattering can raise them.", "Branches are counted from the lowest at each wavevector.", "The phonons' mesh has 125 wavevectors, and a listed mode's share of the heat is that of all its equivalent wavevectors together. The modes nearest Γ also stand for the longer waves that the mesh misses, so their shares, and those of the lowest frequencies, depend on the mesh.", "Tunnelling between branches is in the conductivity, and is left out of the shares of the heat and of the medians. Tunnelling isn't calculated again for any figure in grains, with one isotope or without four-phonon scattering.", "The grains' walls are taken to scatter every phonon.", "The heat capacity and the diffusivity too are the vibrations' alone.", "The supercells' electrons are smeared by 0.2 eV, which weakens any anomaly that comes from the Fermi surface.", "Wavevectors q are in the reciprocal axes of the conventional cell."], "structure": {"cell": {"a": 10.483, "c": 10.28}, "sites": [["Sr", "2b", 0, 0, 0.25], ["Sr", "2c", "1/3", "2/3", 0.25], ["Mg", "4f", "1/3", "2/3", 0.6026], ["Mg", "6g", 0.5, 0, 0], ["Mg", "12j", 0.3682, 0.0389, 0.25], ["Mg", "12k", 0.1657, 0.3314, 0.0201]], "relaxed_in": "r²SCAN", "starting_structure": "a measured one from the Crystallography Open Database"}, "values": {"conductivity_W_per_m_K": 1.8, "conductivity_by_axis_W_per_m_K": {"a": 1.8, "b": 1.8, "c": 2.0}, "isotopically_pure_conductivity_W_per_m_K": 1.9, "conductivity_in_100_nm_grains_W_per_m_K": 1.4, "lattice_thermal_diffusivity_mm2_per_s": 1.2, "isochoric_heat_capacity_MJ_per_m3_K": 1.51, "heat_carriers": {"median_free_path_nm": 27, "median_speed_km_per_s": 3.1, "median_lifetime_ps": 7.8, "percent_of_heat_capacity_that_carries_half_the_heat": 0.49}, "frequency_below_which_heat_is_carried_cm-1": {"50%": 48, "90%": 146}, "percent_of_heat_by_frequency_cm-1": {"0 to 25": 8, "25 to 50": 45, "50 to 75": 22, "75 to 100": 8, "100 to 125": 5, "125 to 150": 4, "150 to 175": 2, "175 to 200": 2, "200 to 225": 3, "over 225": 2}, "percent_of_heat_by_branch": {"1": 19, "2": 23, "3": 23, "4": 1, "5": 6, "6": 2, "7 to 114": 25}, "modes_that_carry_the_most_heat": [{"branch": 3, "at": "q = (1/5, 0, 0)", "equivalent_wavevectors": 6, "frequency_cm-1": 42, "speed_km_per_s": 5.4, "lifetime_ps": 16, "percent_of_heat": 11.2}, {"branch": 2, "at": "q = (1/5, 0, 0)", "equivalent_wavevectors": 6, "frequency_cm-1": 26, "speed_km_per_s": 3.4, "lifetime_ps": 24, "percent_of_heat": 6.9}, {"branch": 2, "at": "q = (1/5, 0, 1/5)", "equivalent_wavevectors": 12, "frequency_cm-1": 36, "speed_km_per_s": 3.4, "lifetime_ps": 15, "percent_of_heat": 6.8}, {"branch": 3, "at": "q = (1/5, 0, 1/5)", "equivalent_wavevectors": 12, "frequency_cm-1": 52, "speed_km_per_s": 4.5, "lifetime_ps": 8.3, "percent_of_heat": 6.8}, {"branch": 1, "at": "q = (1/5, 0, 1/5)", "equivalent_wavevectors": 12, "frequency_cm-1": 33, "speed_km_per_s": 3.2, "lifetime_ps": 13, "percent_of_heat": 5.5}, {"branch": 1, "at": "q = (1/5, 0, 0)", "equivalent_wavevectors": 6, "frequency_cm-1": 24, "speed_km_per_s": 3.2, "lifetime_ps": 18, "percent_of_heat": 4.4}, {"branch": 3, "at": "q = (0, 0, 1/5)", "equivalent_wavevectors": 2, "frequency_cm-1": 38, "speed_km_per_s": 5.3, "lifetime_ps": 20, "percent_of_heat": 4.4}, {"branch": 5, "at": "q = (1/5, 1/5, 0)", "equivalent_wavevectors": 6, "frequency_cm-1": 68, "speed_km_per_s": 4.1, "lifetime_ps": 6.8, "percent_of_heat": 2.1}], "heat_capacity_weighted_anharmonic_linewidth_percent_of_frequency": 2.0, "cubic_forces_at_classical_thermal_displacements_percent_of_harmonic": 19, "four_phonon_percent_of_heat_carrying_phonons_scattering": 5, "tunnelling_percent_of_conductivity": 15}, "ground_state": {"method": "r²SCAN", "program": "dft", "energy_above_hull_meV_per_atom": 0, "magnetic_order": "none"}, "notes_on_the_results": {"notes": ["The conductivity would be 5% higher without four-phonon scattering, and unchanged in the relaxation-time approximation.", "Our own correction for the longest sound waves, which phono3py's mesh samples poorly, gives 17% of the conductivity.", "A separate calculation of its harmonic spectrum, by frozen waves, found no imaginary mode at its own wavevectors."]}, "run_times": {"this_property": ["Drawing of randomly displaced supercells: 2 s on 4 vCPUs (AMD EPYC).", "r²SCAN single point, 14 runs (190 atoms): from 3.1 min (2×2×2 k-mesh) to 65 min (12 k-points) on 32 vCPUs, summing to 5.6 h.", "r²SCAN single point, 28 runs: from 2.4 min (114 atoms, 12 k-points) to 35 min (152 atoms, 12 k-points) on 16 vCPUs, summing to 5.4 h.", "phono3py and FourPhonon, phonon Boltzmann transport with three-phonon scattering and randomly sampled four-phonon processes, after a fit of force constants to given forces (38 atoms, 125 three-phonon q-points): 3.1 min on 16 vCPUs (AMD EPYC).", "Together these used 265 vCPU-hours."]}}